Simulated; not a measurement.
{"material": "Mo₃Ga on Ge(111)", "family": "metallic compounds on silicon and germanium", "design": {"semiconductor": "Ge", "face": "(111)", "contact": "Mo3Ga"}, "name": "Mo₃Ga on Ge(111)", "semiconductor": "Ge", "semiconductor_face": "(111)", "contact": "Mo3Ga", "contact_structure": "relaxed from COD 4003990", "contact_space_group": "Pm-3n", "spin": "none, so any magnetic order is left out", "terminating_element": null, "segregated_element": null, "method": "Periodic cells of alternating semiconductor and contact, each with two interfaces and its own orientation of the contact, which takes the strain. The learned potential PET-MAD chose each cell's endings and arrangement. Our DFT code then relaxed all but the semiconductor's middle in r²SCAN (PAW, 480 eV). A barrier joins r²SCAN's Fermi level to the bulk's HSE06 band edges through the electrostatic potential in that middle, with spin–orbit coupling in the valence edge. It and the interface energy are means of the cell's two interfaces. The interface energy is against the bulk semiconductor and the strained contact, whose strain energy is the learned potential's, at the chemical potentials given, which are in the middle of any range that is left free, and against the pure element for any added atoms. That with no reservoir has each cell at the potentials that favour it least, of those that the two crystals allow. A relaxation has settled once its forces are under 0.12 eV/Å and the next step promises under 0.03 eV, or once they are under 0.35 eV/Å and two steps have gained under 0.03 eV.", "check_against_measurements": {"summary": "This method failed its comparison with measurements on such contacts. Against published barriers of 12 compound contacts on Si and Ge, half of them sputtered nitrides and most with one reading, it was 0.30 eV off (root mean square). The difference between two contacts was 0.36 eV off, which is worse than the 0.26 eV of predicting none, and had the right sign in only 7 of 18 pairs that differ by 0.2 eV or more. Three of the nitrides, including the worst miss, had an amorphous layer at the interface, which the calculation lacks, but it fails without them too. SiGe and interface energies are unchecked. So these values are this method's, and aren't known to be a real contact's.", "properties": {}}, "known_limit": "In the comparison with measurements, six of the seven contacts on Ge whose electron barriers were calculated under 0.35 eV measure 0.49 to 0.60 eV. So a low calculated electron barrier on Ge, or a high one for holes, is probably not a real contact's.", "notes": ["with one cell, the barrier is that of the arrangement found, and another search could give a different one", "every interface is clean and at 0 K; the search lets the outer 3 to 4 Å of each crystal mix, which for a reactive metal can take up most or all of the contact, as that may be only 11 Å thick", "the search is short and can miss the lowest arrangement, and the barriers have no image lowering or band bending", "the k-mesh is shifted to leave out the zone's centre, so states at a band's very edge aren't sampled; a negative barrier means that the Fermi level lies in the band, and its size is rough", "VASP supplied the band edges' small steps from the k-mesh to the true extrema, and the spin–orbit shift"], "caution": "Some of these results are doubtful; see the notes after them.", "electron_barrier_eV": 0.54, "hole_barrier_eV": 0.12, "hse06_band_gap_eV": 0.65, "interface_energy_J_per_m2": 1.46, "interface_energy_with_no_reservoir_J_per_m2": 1.6, "values_are": "means over the cells", "cells_without_a_result": 0, "barrier_standard_error_eV": 0.24, "barrier_standard_error_is": "from the difference between a cell's two interfaces", "chemical_potentials_against_the_elements_eV": {"Ge": 0.0, "Mo": -0.13, "Ga": -0.38}, "cells": [{"contact_face": "(111)", "contact_strains_percent": [-0.5, -0.5], "area_angstrom2": 41.8, "formula": "Ga10Ge43Mo24", "electron_barrier_eV": 0.54, "hole_barrier_eV": 0.12, "interface_energy_J_per_m2": 1.46, "rough_electron_barriers_at_the_semiconductors_upper_and_lower_faces_from_the_field_in_its_middle_eV": [0.78, 0.3], "depth_of_the_deepest_atom_whose_bonding_differs_from_the_bulks_angstrom": 3.9, "k_mesh": [4, 4, 1], "largest_force_eV_per_angstrom": 0.111, "relaxation_settled": true, "thickest_mixed_layer_angstrom": 0.5, "contact_atoms": 34, "contact_atoms_over_3.6_angstrom_from_the_semiconductors": 17, "structure_from_the_learned_potential": {"lattice_angstrom": [[0.0, 6.951, 0.0], [-6.02, -3.476, 0.0], [-2.016, 1.159, 35.265]], "species": ["Ga", "Mo", "Mo", "Mo", "Ga", "Mo", "Mo", "Mo", "Ga", "Ge", "Ge", "Ge", "Ga", "Ge", "Ge", "Ge", "Ge", "Ge", "Ge", "Ge", "Ge", "Ge", "Ge", "Ge", "Ge", "Ge", "Ge", "Ge", "Ge", "Ge", "Ge", "Ge", "Ge", "Ge", "Ge", "Ge", "Ge", "Ge", "Ge", "Ge", "Ge", "Ge", "Ge", "Ge", "Ge", "Ge", "Ge", "Ge", "Ge", "Ge", "Ge", "Ge", "Ge", "Ga", "Mo", "Mo", "Mo", "Ga", "Mo", "Mo", "Mo", "Ga", "Mo", "Mo", "Mo", "Ga", "Mo", "Mo", "Mo", "Ga", "Mo", "Mo", "Mo", "Ga", "Mo", "Mo", "Mo"], "cartesian_positions_angstrom": [[-2.009, 1.156, -14.698], [-5.551, -3.18, -14.086], [-3.996, -0.563, -14.086], [-2.505, 3.733, -14.086], [-6.022, 1.155, -13.456], [-3.617, 1.97, -12.598], [-1.913, -0.642, -12.596], [-0.501, 2.138, -12.594], [-4.018, 4.63, -12.086], [-1.762, 3.925, -11.196], [-4.53, -0.014, -11.199], [-5.756, 3.031, -11.196], [-2.014, 1.159, -10.649], [-5.946, 3.426, -8.673], [-2.001, 3.564, -8.673], [-4.077, -0.037, -8.674], [-1.994, 1.164, -7.929], [-4.014, 4.635, -7.784], [-6.013, 1.155, -7.753], [-2.007, 1.158, -5.325], [-4.013, -2.317, -5.325], [0.0, 4.634, -5.325], [0.0, 2.317, -4.506], [-2.007, 5.793, -4.506], [-4.013, 2.317, -4.506], [0.0, 2.317, -2.048], [-2.007, -1.158, -2.048], [-4.013, 2.317, -2.048], [-4.013, 0.0, -1.229], [0.0, 6.951, -1.229], [-2.007, 3.476, -1.229], [-4.013, 0.0, 1.229], [0.0, 0.0, 1.229], [-2.007, 3.476, 1.229], [-2.007, 1.158, 2.048], [-4.013, 4.634, 2.048], [0.0, 4.634, 2.048], [-2.007, 1.158, 4.506], [-4.013, -2.317, 4.506], [0.0, 4.634, 4.506], [0.0, 2.317, 5.325], [-2.007, 5.793, 5.325], [-4.013, 2.317, 5.325], [-2.009, 5.793, 7.742], [-4.018, 2.313, 7.779], [-6.028, -1.16, 7.977], [-3.931, 0.037, 8.666], [-0.011, 6.853, 8.669], [-2.096, 3.532, 8.669], [-6.031, -1.163, 10.73], [-3.461, 0.02, 11.186], [-0.275, 6.453, 11.188], [-2.313, 3.948, 11.189], [-4.025, 2.316, 12.08], [-4.425, -1.969, 12.57], [-1.516, 1.33, 12.572], [-0.114, 4.111, 12.572], [-2.018, -1.16, 13.459], [-4.051, 0.551, 14.068], [-5.539, 3.216, 14.069], [-2.487, 3.175, 14.07], [-0.012, 2.313, 14.686], [-2.019, 0.602, 15.494], [-3.549, -2.042, 15.493], [-0.492, 4.906, 15.493], [-4.025, 2.315, 16.183], [-0.006, 0.58, 16.89], [-4.538, -0.288, 16.891], [-1.516, 3.172, 16.892], [-2.019, -1.162, 17.626], [-4.037, 4.044, 18.359], [-5.521, 1.44, 18.36], [-2.522, 1.456, 18.361], [-0.012, 2.314, 19.067], [-2.027, 4.026, 19.759], [-0.492, -0.285, 19.76], [-3.544, -0.276, 19.76]]}, "structure_relaxed_in_r2scan": {"lattice_angstrom": [[0.0, 6.951, 0.0], [-6.02, -3.476, 0.0], [-1.989, 1.162, 35.229]], "species": ["Ga", "Mo", "Mo", "Mo", "Ga", "Mo", "Mo", "Mo", "Ga", "Ge", "Ge", "Ge", "Ga", "Ge", "Ge", "Ge", "Ge", "Ge", "Ge", "Ge", "Ge", "Ge", "Ge", "Ge", "Ge", "Ge", "Ge", "Ge", "Ge", "Ge", "Ge", "Ge", "Ge", "Ge", "Ge", "Ge", "Ge", "Ge", "Ge", "Ge", "Ge", "Ge", "Ge", "Ge", "Ge", "Ge", "Ge", "Ge", "Ge", "Ge", "Ge", "Ge", "Ge", "Ga", "Mo", "Mo", "Mo", "Ga", "Mo", "Mo", "Mo", "Ga", "Mo", "Mo", "Mo", "Ga", "Mo", "Mo", "Mo", "Ga", "Mo", "Mo", "Mo", "Ga", "Mo", "Mo", "Mo"], "cartesian_positions_angstrom": [[-2.032, 1.149, -14.668], [-5.555, -3.197, -14.032], [-4.013, -0.583, -14.036], [-2.532, 3.735, -14.044], [-6.031, 1.152, -13.432], [-3.642, 1.984, -12.555], [-1.945, -0.696, -12.581], [-0.496, 2.132, -12.568], [-4.042, 4.62, -11.978], [-1.772, 3.878, -11.163], [-4.563, 0.006, -11.171], [-5.82, 3.014, -11.159], [-2.051, 1.081, -10.672], [-5.932, 3.47, -8.681], [-1.991, 3.596, -8.67], [-4.096, -0.027, -8.683], [-1.989, 1.182, -7.938], [-3.996, 4.654, -7.769], [-6.001, 1.194, -7.753], [-2.007, 1.158, -5.325], [-4.013, -2.317, -5.325], [0.0, 4.634, -5.325], [0.0, 2.317, -4.506], [-2.007, 5.793, -4.506], [-4.013, 2.317, -4.506], [0.0, 2.317, -2.048], [-2.007, -1.158, -2.048], [-4.013, 2.317, -2.048], [-4.013, 0.0, -1.229], [0.0, 6.951, -1.229], [-2.007, 3.476, -1.229], [-4.013, 0.0, 1.229], [0.0, 0.0, 1.229], [-2.007, 3.476, 1.229], [-2.007, 1.158, 2.048], [-4.013, 4.634, 2.048], [0.0, 4.634, 2.048], [-2.007, 1.158, 4.506], [-4.013, -2.317, 4.506], [0.0, 4.634, 4.506], [0.0, 2.317, 5.325], [-2.007, 5.793, 5.325], [-4.013, 2.317, 5.325], [-2.015, 5.776, 7.764], [-4.018, 2.303, 7.785], [-6.022, -1.175, 7.952], [-3.937, 0.025, 8.676], [-0.004, 6.85, 8.673], [-2.074, 3.495, 8.677], [-6.039, -1.1, 10.731], [-3.495, -0.006, 11.186], [-0.251, 6.531, 11.188], [-2.255, 3.943, 11.198], [-4.017, 2.322, 12.022], [-4.423, -1.974, 12.601], [-1.526, 1.332, 12.609], [-0.074, 4.127, 12.604], [-2.012, -1.166, 13.458], [-4.038, 0.579, 14.073], [-5.525, 3.213, 14.091], [-2.499, 3.19, 14.058], [0.0, 2.32, 14.714], [-1.994, 0.602, 15.494], [-3.533, -2.038, 15.511], [-0.487, 4.899, 15.491], [-4.011, 2.313, 16.196], [0.001, 0.59, 16.906], [-4.534, -0.28, 16.903], [-1.512, 3.183, 16.912], [-2.011, -1.16, 17.632], [-4.024, 4.036, 18.361], [-5.505, 1.437, 18.366], [-2.51, 1.446, 18.357], [-0.008, 2.319, 19.065], [-2.027, 4.028, 19.766], [-0.487, -0.282, 19.755], [-3.538, -0.272, 19.778]]}}], "notes_on_the_results": {"notes": ["at hole barriers under 0.02 eV the Fermi level is inside r²SCAN's own valence band, whose holes may hold the barrier up", "the search could add or remove atoms at the chemical potentials given, as if from a reservoir, and the interface energy includes what that gained; had the two crystals been their only source, with pure elements left over, the same cells would give 1.60 J/m², or less if those elements reacted in turn"]}, "run_times": ["structure search with the learned potential PET-MAD, 2 runs (77 to 137 atoms): 353 to 898 s each on 16 vCPUs (AMD EPYC).", "r²SCAN relaxation in our DFT code (77 atoms): 190 s on 16 vCPUs (Intel Xeon).", "r²SCAN single point in our DFT code (77 atoms): 222 s on 16 vCPUs (AMD EPYC)."]}